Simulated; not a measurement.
{"formula": "LaCoAl4Si2", "space_group": "P4/mmm", "property": "electric field gradients and quadrupole couplings", "method": {"name": "r²SCAN", "program": "dft", "known_error": "In our tests on 74 crystals, 83 quadrupole couplings of various elements lay typically 10% from the measured ones, and within 25% four times in five, though small ones can be far off."}, "notes": ["The gradients are for atoms at rest. Vzz is the tensor's principal value of largest size. A coupling is the size of eQVzz/h, for the isotope's tabulated quadrupole moment Q (Stone, IAEA, INDC(NDS)-0833, 2021)."], "caution": "Some of these results are doubtful; see the notes after them.", "structure": {"cell": {"a": 4.152, "c": 8.054}, "sites": [["La", "1a", 0, 0, 0], ["Co", "1b", 0, 0, 0.5], ["Al", "4i", 0, 0.5, 0.3411], ["Si", "2h", 0.5, 0.5, 0.1444]], "relaxed_in": "r²SCAN", "starting_structure": "a guess, made by putting other elements into another crystal's structure, and relaxing or resizing it with learned potentials"}, "values": {"sites": {"La": {"Vzz_1e21_V_per_m2": 6.59, "asymmetry": 0.0, "isotope": "139La", "quadrupole_coupling_size_MHz": 32.8, "highest_NQR_line_MHz": 7.03}, "Co": {"Vzz_1e21_V_per_m2": 1.4, "asymmetry": 0.0, "isotope": "59Co", "quadrupole_coupling_size_MHz": 14.2, "highest_NQR_line_MHz": 3.05}, "Al": {"Vzz_1e21_V_per_m2": 3.05, "asymmetry": 0.89, "Vzz_axis": "at right angles to c", "isotope": "27Al", "quadrupole_coupling_size_MHz": 10.8, "highest_NQR_line_MHz": 2.91}, "Si": {"Vzz_1e21_V_per_m2": 1.52, "asymmetry": 0.0}}}, "ground_state": {"method": "r²SCAN", "program": "dft", "energy_above_hull_meV_per_atom": 0, "magnetic_order": "none"}, "notes_on_the_results": {"notes": ["By Löwdin's projections, Al's p orbital along the axis of Vzz holds 0.58 electrons, and the two across it 0.77 each on average. These counts move charge from anions to cations, so they compare only between sites with like neighbours, and to about 0.03 electron. In our tests an imbalance of under 0.2 electron followed the gradient poorly.", "At La, Co and Si, a coarser mesh of k-points may change the gradient by up to a quarter, or by 0.04 × 10²¹ V/m² where it is small.", "Where the asymmetry is near 1, Vzz's sign and axis say little."]}, "run_times": {"this_property": ["r²SCAN single point with electric field gradients (8 atoms, 2,744 k-points): 9 s on 16 vCPUs (AMD EPYC).", "r²SCAN single point with electric field gradients (8 atoms, 1,352 k-points): 22 s on 4 vCPUs (AMD EPYC).", "r²SCAN single point (8 atoms, 600 k-points): 13 s on 4 vCPUs (AMD EPYC).", "Together these used 4.7 vCPU-minutes."]}}